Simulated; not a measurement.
{"formula": "Co2FeAl", "space_group": "Fm-3m", "property": "a calculation that gave no result", "of": {"calculation": "a search for hops in a learned potential", "settings": {"ion": "Co", "by": "interstitial"}}, "method": {"name": "a search for hops in a learned potential, for the crystal as relaxed in r²SCAN", "program": "UPET 0.3.1, and the DFT code"}, "notes": ["The remaining notes are on the crystal's structure and ground state.", "r²SCAN can give a metal moments that are too large, or that the real one lacks, and can choose the wrong order."], "structure": {"cell": {"a": 5.659}, "sites": [["Co", "8c", 0.25, 0.25, 0.25], ["Fe", "4a", 0, 0, 0], ["Al", "4b", 0.5, 0.5, 0.5]], "relaxed_in": "r²SCAN", "starting_structure": "a calculated one from the Materials Project"}, "ground_state": {"method": "r²SCAN", "program": "dft", "energy_above_hull_meV_per_atom": 0, "magnetic_order": "ferromagnetic"}, "notes_on_the_results": {"notes": ["No barrier is given for interstitial Co, since the search in the learned potential failed to reach the saddle of a hop that may decide the barrier. So DFT had no sound path to calculate. The search ran in the learned potential PET-OMat, in a supercell of 64 atoms that repeats every 9.8 Å, with the crystal's lattice held. The interstitial and its saddles were then relaxed again in a cell of 256 atoms (16.0 Å), whose energies are given. The interstitial can rest in several forms. Form A is a pair of Co atoms 1.94 Å apart that share one Co site. Form B, which is 0.01 eV lower, is at (0.00, 0.37, 0.37), with 1 Fe at 1.95 Å and 2 Co at 2.04 Å. Energies are counted from the interstitial's lowest form. The interstitial's lowest hops are one from form B to form B, of 1.04 Å along ⟨110⟩, with its saddle at 0.23 eV; one from form A to form A, in which the interstitial only turns in place, 2 atoms moving by 1.00 and 0.95 Å, at 0.37 eV; one from form B to form B, of 1.92 Å along ⟨110⟩, at 0.43 eV. Of 10 candidate hops, 3 were followed to a saddle. As the potential relaxes them, without DFT, the hops that it followed to a saddle cross the crystal in all three directions at 0.43 eV, which is at best an upper limit. That figure doesn't count as a value. Halfway along, and roughly relaxed by the potential in the smaller cell, 2 hops whose saddles weren't reached lie at 0.03 eV and 0.50 eV. The search broke down there, so that is no result. Every barrier, place, length and energy here, but the perfect crystal's, comes from structures that the learned potential relaxed and DFT didn't. Fixed settings of the search for hops, unless a run says otherwise: BFGS relaxes the defect's forms to 0.015 eV/Å or for 150 steps, whichever comes first. A band starts with 5 to 9 images between its ends, and has springs of 1 eV/Å² and the improved tangent. FIRE moves it to 0.3 eV/Å or for 25 steps, and then, with its top image climbing and looser limits for the others, to 0.04 eV/Å or for 80 steps. A band that passes a resting place is split there. A top image that hasn't settled is then moved on its own, by BFGS. A hop is given up if its ends relax to other places, if over 0.12 eV/Å is left on its top image, or if an atom jumps over 2.2 Å between images. In a larger cell BFGS relaxes each form and saddle to 0.01 eV/Å or for 110 steps, with a saddle kept from moving along its band. Any band still running 120 minutes into the search is stopped, and so is any relaxation at 180 minutes. Within one search, any second potential only recalculates the energies, with no atom moved, and its figures aren't given here."]}, "run_times": {"this_calculation": ["The learned potential PET-OMat, relaxations and nudged elastic bands for an interstitial's hops (65 atoms, at least 3 paths, minima and saddles relaxed again with 257 atoms): 6.5 min on 16 vCPUs (AMD EPYC)."]}}